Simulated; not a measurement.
{"formula": "LaNiPd2Ga4", "space_group": "R-3m", "property": "electric field gradients and quadrupole couplings", "method": {"name": "r²SCAN", "program": "our DFT code", "known_error": "In our tests on 74 crystals, 83 quadrupole couplings of various elements lay typically 10% from the measured ones, and within 25% four times in five, though small ones can be far off."}, "notes": ["The gradients are for atoms at rest. Vzz is the tensor's principal value of largest size. A coupling is the size of eQVzz/h, for the isotope's tabulated quadrupole moment Q (Stone, IAEA, INDC(NDS)-0833, 2021). A site's number counts its element's sites in the structure's order.", "The gradient at Pd is what is left of large parts that cancel. In our repeats of gradients over 0.3 × 10²¹ V/m² that passed our other checks, our DFT code's and VASP's sizes differed by over a quarter at 3 of 36 sites of Pd and 12 of 55 of Pt."], "caution": "Some of these results are doubtful; see the notes after them.", "values": {"sites": {"La": {"Vzz_1e21_V_per_m2": 5.01, "asymmetry": 0.0, "isotope": "139La", "quadrupole_coupling_size_MHz": 25.0, "highest_NQR_line_MHz": 5.35}, "Ni": {"Vzz_1e21_V_per_m2": null}, "Pd": {"Vzz_1e21_V_per_m2": -1.06, "asymmetry": 0.0, "isotope": "105Pd", "quadrupole_coupling_size_MHz": 16.9, "highest_NQR_line_MHz": 5.06}, "Ga1": {"Vzz_1e21_V_per_m2": 3.24, "asymmetry": 0.0, "Vzz_axis": "along c (towards a neighbouring Pd)", "isotope": "69Ga", "quadrupole_coupling_size_MHz": 13.4, "highest_NQR_line_MHz": 6.69}, "Ga2": {"Vzz_1e21_V_per_m2": -2.54, "asymmetry": 0.0, "Vzz_axis": "along c (towards a neighbouring Ni)", "isotope": "69Ga", "quadrupole_coupling_size_MHz": 10.5, "highest_NQR_line_MHz": 5.24}}}, "structure": {"cell": {"a": 4.233, "c": 26.897}, "sites": [["La", "3a", 0, 0, 0], ["Ni", "3b", 0, 0, 0.5], ["Pd", "6c", 0, 0, 0.2332], ["Ga", "6c", 0, 0, 0.1359], ["Ga", "6c", 0, 0, 0.4066]], "relaxed_in": "r²SCAN", "starting_structure": "a calculated one from the Alexandria database"}, "ground_state": {"method": "r²SCAN", "program": "our DFT code", "energy_above_hull_meV_per_atom": 94, "magnetic_order": "none"}, "notes_on_the_results": {"notes": ["In 10²¹ V/m², Vzz comes out as +0.13 (asymmetry 0.00) at Ni. That isn't given as a value, since it changes much with the k-points.", "By Löwdin's projections, Ga1's p orbital along the axis of Vzz holds 0.70 electrons, and the two across it 0.78 each on average; Ga2's p orbital along the axis of Vzz holds 0.81 electrons, and the two across it 0.73 each on average. These counts move charge from anions to cations, so they compare only between sites with like neighbours, and to about 0.03 electron. In our tests an imbalance of under 0.2 electron followed the gradient poorly.", "At La and Pd, a coarser mesh of k-points may change the gradient by up to a quarter, or by 0.04 × 10²¹ V/m² where it is small."]}, "run_times": {"this_property": ["Our DFT code, r²SCAN single point with electric field gradients (8 atoms, 3,267 k-points): 21 s on 16 vCPUs (Intel Xeon).", "Our DFT code, r²SCAN single point with electric field gradients (8 atoms, 1,350 k-points): 52 s on 4 vCPUs (Intel Xeon).", "Our DFT code, r²SCAN single point (8 atoms, 722 k-points): 53 s on 4 vCPUs (Intel Xeon).", "Together these used 13 vCPU-minutes."]}}